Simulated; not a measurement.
{"property": "core-level binding energies and their shifts (XPS)", "surface": "bare Cu(100)", "species": "EtOH (ethanol), adsorbed whole. Its O is bonded to 1 Cu of the surface.", "structure_from": "r²SCAN+rVV10 in our DFT code relaxed it, after a search with a learned potential. It's the lowest structure found in which the adsorbate stays whole, and its reactions, which may lead lower, weren't searched for. In that functional it lies at -0.73 eV from the clean slab and the free adsorbate.", "series": ["Core levels after adsorption of water and the alcohols, ROH, on bare Cu(100), changing the group R", "Core levels after adsorption of ethyl compounds, EtX, on bare Cu(100), changing the head group X", "Core levels after adsorption of EtOH on bare Cu, changing the face"], "slab": "The slab was cut from the bulk crystal, with 4 atomic layers. The lowest 2 are held at the bulk's places. Here its cell has 64 Cu, 2 C, O and 6 H in all, on 1.01 nm², which makes 0.99 of the added species per nm².", "definition": "A binding energy is the energy that takes one electron out of that atom's core shell, with the other electrons relaxed and the nuclei held, as in the main line of an X-ray photoelectron spectrum (XPS). It counts from the Fermi level. For a shift from a gas, the clean face's work function is added. A shift is this line less the other, so that a positive one is a higher binding energy. Its initial-state part is the change in the depth of the shell's Kohn–Sham level without a hole, and its final-state part is the rest, which is negative where the hole is better screened. Satellites, multiplets and vibrations are left out.", "method": "Plane-wave PAW DFT in VASP 6.6.1, in r²SCAN, RPBE and PBEsol, all on that one structure, with a cutoff of 450 eV, real-space projectors, Gaussian smearing of 0.15 eV, a shifted 4×4 mesh, and the Coulomb kernel cut off across the vacuum. The PAW files are Cu, C, O and H. Each energy is the difference of two self-consistent total energies, with and without the hole (ΔSCF). The hole is spherical and has no spin, and the rest of the core is frozen. The runs have no spin. The electron goes to the Fermi level. Our own classical correction, for a charge and its mirror image with the calculated dipole, takes out the repulsion of the hole's periodic images. Charges are Bader's, from critic2, and count the hole's own. They're only a rough guide to a shift, since a hole makes its atom's basin swell, and the border between two atoms of one element moves easily. So a species' gain of Bader electrons overstates what the hole draws from the slab, most of all where its atom is bonded to the surface. A bond here is a distance within about 0.4 Å of the sum of two covalent radii.", "scale": "The calculation gives only differences, so each functional is made to match one measured line of each element, which no shift depends on: O 1s at 539.9 eV in H2O gas (as given by Ozaki et al., 2016); C 1s at 290.84 eV in CH4 gas (as given by Wang and Chong, 2025); Cu 2p3/2 at 932.7 eV from the Fermi level in copper (as given by the X-Ray Data Booklet).", "known_errors": "Our lab check was on faces of metals, clean and with atoms or small molecules. r²SCAN missed 19 measured shifts of the substrate's own top atoms by 0.07 eV on average, or 20% of their mean size (RPBE by 0.06 eV and PBEsol by 0.06 eV), and by 0.1 at most, and had the right sign in 15 of the 15 of 0.2 eV or more. It missed 34 binding energies by 0.20 eV on average, or 0.05% (RPBE by 0.26 eV and PBEsol by 0.27 eV), and by 0.7 at most. In a change of those from one species or surface to another it missed by 0.29 eV, or 23% of the changes' mean size. That met our own marks. On the molecules by which we chose the PAW files, r²SCAN's shifts differed on average from those of all-electron PySCF, whose whole core relaxes, by 0.03 eV for O (2%; 8 molecules; 0.05 eV in the final-state part alone), 0.05 eV for C (1%; 10 molecules; 0.03 eV in the final-state part alone) and 0.09 eV for Cu (16%; 3 molecules; 0.10 eV in the final-state part alone). In tests on Al, Cu or Ru, a line moved by 0.02 eV on average and 0.07 at most with the holes twice as far apart, at the same coverage (6 holes, in PBEsol); by 0.01 eV on average and 0.02 at most with a finer k-mesh (6 holes, in PBEsol); by 0.04 eV on average and 0.14 at most with a cutoff of 600 eV and exact projectors (6 holes, in r²SCAN). At the top of a tall species the holes' distance moved one by 0.11 eV. No thicker slab of a metal was tested. No shift of a surface species from a free molecule was checked against measurements, and such a one also has the error of the face's vacuum level. The lines are for this coverage, and include the field of the species in the other cells. In three PBEsol tests outside metals, a quarter of the coverage moved a line by 0.14 to 0.37 eV, or 14 to 27% of the species' change to the vacuum level. A line also depends on its structure: bonds 0.02 Å shorter moved one molecule's Hf 4f by 0.22 eV.", "substrate": {"about": "Its own lines are of a hole in a supercell of 64 atoms of the bulk crystal, at the slab's calculated lattice. The scales' crystals have lattices of their own, so even a pure metal's line can differ a little from the one that sets its scale.", "binding_energy_eV": {"Cu 2p3/2": {"r²SCAN": 932.8, "RPBE": 932.81, "PBEsol": 932.81}}, "clean_face's_work_function_eV": {"r²SCAN": 4.59, "RPBE": 4.37, "PBEsol": 4.68}, "work_function_with_the_species_in_r²SCAN_eV": 3.84}, "lines": [{"line": "O 1s", "atom": "O1", "which_is": "O in EtOH, bonded to H and C, and to Cu of the surface", "atoms_like_it_with_itself": 1, "bond_lengths_ang": {"H": [0.97], "C": [1.45], "surface Cu": [2.16]}, "height_over_the_clean_face's_outermost_heavy_atom_ang": 2.2, "binding_energy_eV": {"r²SCAN": 533.0, "RPBE": 532.97, "PBEsol": 532.95}, "shifts": [{"from": "free EtOH's O bonded to H and C", "eV": {"r²SCAN": -1.17, "RPBE": -1.39, "PBEsol": -1.2}, "initial-state_part_in_r²SCAN_eV": 1.95, "final-state_part_in_r²SCAN_eV": -3.12}], "in_r²SCAN": {"bader_charge_without_and_with_the_hole_e": [-1.22, -0.83], "species'_gain_of_bader_electrons_with_the_hole": 0.44, "correction_for_the_hole's_images_already_included_eV": -0.04}}, {"line": "C 1s", "atom": "C2", "which_is": "C in EtOH, bonded to 2 H, O and C", "atoms_like_it_with_itself": 1, "bond_lengths_ang": {"H": [1.09, 1.1], "O": [1.45], "C": [1.5]}, "height_over_the_clean_face's_outermost_heavy_atom_ang": 3.1, "binding_energy_eV": {"r²SCAN": 286.64, "RPBE": 286.58, "PBEsol": 286.48}, "shifts": [{"from": "free EtOH's C bonded to 2 H, O and C", "eV": {"r²SCAN": -1.11, "RPBE": -1.31, "PBEsol": -1.19}, "initial-state_part_in_r²SCAN_eV": 1.23, "final-state_part_in_r²SCAN_eV": -2.34}], "in_r²SCAN": {"bader_charge_without_and_with_the_hole_e": [0.44, -0.64], "species'_gain_of_bader_electrons_with_the_hole": 0.39, "correction_for_the_hole's_images_already_included_eV": -0.1}}, {"line": "C 1s", "atom": "C3", "which_is": "C in EtOH, bonded to 3 H and C", "atoms_like_it_with_itself": 1, "bond_lengths_ang": {"H": [1.09, 1.09, 1.1], "C": [1.5]}, "height_over_the_clean_face's_outermost_heavy_atom_ang": 3.3, "doubt": "With a hole in every cell the work function is under 2 eV, so the species probably draws too many electrons. In one such test, putting the holes twice as far apart cut those by 30%, and the line by 0.11 eV.", "binding_energy_eV": {"r²SCAN": 285.04, "RPBE": 285.07, "PBEsol": 284.92}, "shifts": [{"from": "free EtOH's C bonded to 3 H and C", "eV": {"r²SCAN": -1.11, "RPBE": -1.27, "PBEsol": -1.17}, "initial-state_part_in_r²SCAN_eV": 1.09, "final-state_part_in_r²SCAN_eV": -2.2}], "in_r²SCAN": {"bader_charge_without_and_with_the_hole_e": [0.05, -1.14], "species'_gain_of_bader_electrons_with_the_hole": 0.3, "correction_for_the_hole's_images_already_included_eV": -0.15}}, {"line": "Cu 2p3/2", "atom": "Cu4", "which_is": "surface Cu bonded to 8 Cu, and to O of the species", "atoms_like_it_with_itself": 1, "bond_lengths_ang": {"Cu": "2.53 to 2.57", "species O": [2.16]}, "height_over_the_clean_face's_outermost_heavy_atom_ang": 0.1, "binding_energy_eV": {"r²SCAN": 932.33, "RPBE": 932.33, "PBEsol": 932.33}, "shifts": [{"from": "the substrate's own line", "eV": {"r²SCAN": -0.47, "RPBE": -0.48, "PBEsol": -0.48}, "initial-state_part_in_r²SCAN_eV": -0.66, "final-state_part_in_r²SCAN_eV": 0.19}], "in_r²SCAN": {"bader_charge_without_and_with_the_hole_e": [0.17, 0.65], "correction_for_the_hole's_images_already_included_eV": 0.0}}], "agreement_of_the_functionals": {"shifts_whose_sign_they_agree_on": 4, "shifts_whose_sign_they_disagree_on": 0, "their_mean_span": "0.15 eV, or 15% of the shifts' mean size"}, "clean_face's_top_atoms'_binding_energies_in_r²SCAN_eV": ["Cu bonded to 8 Cu, 0.0 Å deep: 932.43", "Cu bonded to 12 Cu, 1.7 Å deep: 932.76"], "structure": {"about": "In Å, with z along the outward normal. The atoms with lines are numbered, and the rest of the species and the slab's nearest atoms follow.", "cell_ang": [[10.07, 0.0, 0.0], [0.0, 10.07, 0.0], [0.0, 0.0, 20.0]], "atoms": ["O1 0.00 0.00 0.00", "C2 0.95 -0.72 0.83", "C3 2.15 0.16 1.04", "Cu4 0.25 0.20 -2.13", "H 1.87 1.11 1.50", "H 2.63 0.39 0.08", "H 2.89 -0.35 1.66", "H 1.23 -1.66 0.33", "H 0.46 -0.95 1.78", "H -0.84 -0.48 0.01", "Cu 2.79 0.19 -2.25", "Cu 1.48 1.43 -3.96", "Cu -1.01 1.43 -3.96", "Cu 1.49 -1.06 -3.96", "Cu 0.24 2.73 -2.24", "Cu -1.01 -1.06 -3.96", "Cu 0.24 -2.36 -2.26", "Cu -2.31 0.19 -2.27", "Cu 2.76 -2.34 -2.25", "Cu -2.28 -2.33 -2.25", "Cu 2.76 2.71 -2.25", "Cu -4.79 0.19 -2.25", "Cu -2.28 2.70 -2.25"]}, "run_times": ["the ground state of a slab in VASP, in PBEsol and then RPBE and then r²SCAN (73 atoms): 2,291 s on 16 vCPUs (Intel Xeon).", "a core hole of a slab in VASP, in PBEsol and then RPBE and then r²SCAN, 4 runs (73 atoms): 1,754 to 2,404 s each on 16 vCPUs (AMD EPYC, Intel Xeon)."]}